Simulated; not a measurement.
{"formula": "Hf3MnAl3Ge2", "space_group": "P-62m", "property": "plasma frequency and Fermi velocity", "method": {"name": "r²SCAN", "program": "The DFT code and BoltzTraP2 26.3.1", "known_error": "In our tests on 28 metals, its plasma frequencies missed the measured ones by 13% in the median and were mostly too high, most of all in the magnets Fe and FeSn, at 1.7 and 2.6 times the measured."}, "notes": ["BoltzTraP2 interpolated the bands from 2158 irreducible k-points. The sums over the Fermi surface are at 300 K, without spin–orbit coupling. The plasma frequency is Drude's, unscreened. All electrons are taken to have one mean free path λ, which isn't calculated. Correlations that make electrons heavier are left out.", "These are the figures of the magnetic order that is given, and can change much with that order.", "The remaining notes are on the crystal's structure and ground state.", "r²SCAN can give a metal moments that are too large, or that the real one lacks, and can choose the wrong order."], "caution": "The crystal's structure or ground state is in some doubt; see the notes after the results.", "structure": {"cell": {"a": 6.6, "c": 3.973}, "sites": [["Hf", "3f", 0.399, 0, 0], ["Mn", "1a", 0, 0, 0], ["Al", "3g", 0.7691, 0, 0.5], ["Ge", "2d", "1/3", "2/3", 0.5]], "relaxed_in": "r²SCAN", "starting_structure": "a calculated one from the Alexandria database"}, "values": {"plasma_frequency_eV": 2.4, "rms_fermi_velocity_1e5_m_per_s": 3.16, "resistivity_times_mean_free_path_1e-16_ohm_m2": 30.1, "lowest_plasma_frequency_eV": 2.37, "highest_plasma_frequency_eV": 2.41, "resistivity_times_mean_free_path_along_best_axis_1e-16_ohm_m2": 26.9, "resistivity_times_mean_free_path_along_worst_axis_1e-16_ohm_m2": 32.1}, "ground_state": {"method": "r²SCAN", "program": "dft", "energy_above_hull_meV_per_atom": 60, "magnetic_order": "antiferromagnetic", "kind_of_order_is_decided_in_this_method": false}, "notes_on_the_results": {"notes": ["The plasma frequency is 2.41 eV in the ab plane and 2.37 along c, with a root mean square of 2.40. On their own k-mesh, these sums have 0.37 states per eV and atom at the Fermi level.", "The resistivity times λ is 32.1 × 10⁻¹⁶ Ω m² in the ab plane and 26.9 along c, with a harmonic mean of 30.1.", "The remaining notes are on the crystal's structure and ground state.", "The magnetic order is undecided, since the lowest states are too close to rank with confidence."]}, "run_times": {"this_property": ["r²SCAN single point with band energies, 13 runs (18 atoms, 384 k-points, spin-polarised): from 2.0 min (bands at 48 k-points) to 6.5 min (bands at 539 k-points) on 16 vCPUs, summing to 52 min.", "BoltzTraP2, band interpolation and Boltzmann transport, 5 runs (18 atoms, 12 bands): from 3 s (48 irreducible k-points) to 36 s (2,158 irreducible k-points) on 4 vCPUs (AMD EPYC), summing to 57 s.", "Together these used 14 vCPU-hours."]}}